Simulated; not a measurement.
{"material": "amorphous Y₀.₉Ca₀.₁O₁.₄₅ on GaN", "family": "amorphous insulators on GaN and silicon carbide", "design": {"channel": "GaN", "host": "Y", "guest": "Ca", "share": 0.1, "nitrogen": 0}, "what": "one periodic stack of amorphous Y₀.₉Ca₀.₁O₁.₄₅ and GaN(0001), with two interfaces", "formula": "Ca4Ga120Y38H18N120O70", "method": "Quenched from the melt with the learned potential PET-MAD, and partly relaxed in r²SCAN with the channel's inner planes held. The barriers use this stack's line-up, HSE06 edges for the channel, and dielectric-dependent PBE0 edges for the vibrating glass. The channel is two mirrored halves, whose backs are capped with hydrogen and face each other across a gap.", "check_against_measurements": {"summary": "Barriers for holes were compared with 18 photoemission values from three groups, mostly of simple oxides on GaN. A change of insulator within one group's values was 0.63 eV off, against 1.03 eV for predicting no change, but among the metal oxides alone it was hardly better than predicting no change. Barriers for electrons failed the same check (1.6 eV off, no better than no change), and oxynitrides, the interface's own dipole and the other properties are unchecked.", "properties": {"barrier for holes": {"bar": "missed, with an error in a change of 0.63 eV, where 0.5 was allowed and predicting no change gives 1.03", "least_change_taken_as_resolved": "0.65 eV"}}, "failed": {"barrier for electrons": "an error in a change of 1.63 eV, against a bar of 0.50 and 1.60 for predicting no change"}}, "known_limit": "Against 12 measured cases on GaN and SiC, ten of this method's conduction edges were within about 0.8 eV, as often high as low. MgO's was about 3 eV too low, and that of an oxide of Al and Ti 1.5 eV too high. So a change in the barrier for electrons between insulators was no better than predicting none.", "caveats": ["By our own rule, a cell is partly crystallised if its cations' strongest Bragg peak is over half a perfect crystal's. Glassy ones have 0.15 to 0.4 of it, and some lie between.", "The hybrid's gaps of these glasses can miss those of real films by about 2 eV either way. Silica's is 9.9 eV against a measured 8.9 (Afanas'ev and Stesmans, 2000), and MgO's barriers on GaN are 2.3 eV for holes and 0.1 for electrons, against a measured 1.2 and 2.8 (Supardan and colleagues, 2019)."], "quench_ps": 13.8, "partly_crystallised": false, "strongest_bragg_peak_of_the_cations": 0.49, "barriers_ev": {"electrons": 2.073, "holes": 0.262}, "r2scan_gap_at_one_k_point_ev": 1.729, "largest_force_left_ev_angstrom": 0.061, "structure_from_learned_potential": {"lattice_angstrom": [[9.567, 5.524, 0.0], [-9.567, 5.524, 0.0], [0.0, 0.0, 47.108]], "sites_fractional": [["Ga", 0.9995, 0.511, 0.5966], ["Ga", 0.1731, 0.8354, 0.5953], ["Ga", 0.9969, 0.9907, 0.6013], ["Ga", 0.1631, 0.333, 0.5975], ["Ga", 0.3369, 0.6637, 0.5947], ["Ga", 0.333, 0.166, 0.5886], ["Ga", 0.4943, 0.4944, 0.595], ["Ga", 0.6647, 0.8331, 0.5883], ["Ga", 0.5053, 0.0023, 0.5964], ["Ga", 0.6676, 0.331, 0.5967], ["Ga", 0.8263, 0.6619, 0.5965], ["Ga", 0.8334, 0.1673, 0.5974], ["N", 0.1717, 0.6687, 0.5818], ["N", 0.3381, 0.0018, 0.5812], ["N", 0.1608, 0.1615, 0.5844], ["N", 0.3291, 0.4934, 0.5812], ["N", 0.4995, 0.8344, 0.5805], ["N", 0.5013, 0.3314, 0.5811], ["N", 0.6617, 0.6636, 0.5817], ["N", 0.8367, 0.9995, 0.5834], ["N", 0.6695, 0.1673, 0.5819], ["N", 0.829, 0.4995, 0.5818], ["N", 0.9986, 0.8293, 0.5835], ["N", 0.9989, 0.3377, 0.5834], ["Ga", 0.1667, 0.6662, 0.5406], ["Ga", 0.3341, 0.9986, 0.5396], ["Ga", 0.1637, 0.1661, 0.5409], ["Ga", 0.3323, 0.4988, 0.5404], ["Ga", 0.4983, 0.8335, 0.5393], ["Ga", 0.5022, 0.3343, 0.5396], ["Ga", 0.6665, 0.6649, 0.5397], ["Ga", 0.8361, 0.0023, 0.5407], ["Ga", 0.6674, 0.1671, 0.5409], ["Ga", 0.8331, 0.4997, 0.5407], ["Ga", 0.9996, 0.833, 0.5416], ["Ga", 0.9998, 0.3347, 0.5416], ["N", 0.0, 0.5, 0.5269], ["N", 0.1667, 0.8333, 0.5269], ["N", 0.0, 0.0, 0.5269], ["N", 0.1667, 0.3333, 0.5269], ["N", 0.3333, 0.6667, 0.5269], ["N", 0.3333, 0.1667, 0.5269], ["N", 0.5, 0.5, 0.5269], ["N", 0.6667, 0.8333, 0.5269], ["N", 0.5, 0.0, 0.5269], ["N", 0.6667, 0.3333, 0.5269], ["N", 0.8333, 0.6667, 0.5269], ["N", 0.8333, 0.1667, 0.5269], ["Ga", 0.0, 0.5, 0.4853], ["Ga", 0.1667, 0.8333, 0.4853], ["Ga", 0.0, 0.0, 0.4853], ["Ga", 0.1667, 0.3333, 0.4853], ["Ga", 0.3333, 0.6667, 0.4853], ["Ga", 0.3333, 0.1667, 0.4853], ["Ga", 0.5, 0.5, 0.4853], ["Ga", 0.6667, 0.8333, 0.4853], ["Ga", 0.5, 0.0, 0.4853], ["Ga", 0.6667, 0.3333, 0.4853], ["Ga", 0.8333, 0.6667, 0.4853], ["Ga", 0.8333, 0.1667, 0.4853], ["N", 0.1667, 0.6667, 0.4718], ["N", 0.3333, 1.0, 0.4718], ["N", 0.1667, 0.1667, 0.4718], ["N", 0.3333, 0.5, 0.4718], ["N", 0.5, 0.8333, 0.4718], ["N", 0.5, 0.3333, 0.4718], ["N", 0.6667, 0.6667, 0.4718], ["N", 0.8333, 1.0, 0.4718], ["N", 0.6667, 0.1667, 0.4718], ["N", 0.8333, 0.5, 0.4718], ["N", 0.0, 0.8333, 0.4718], ["N", 1.0, 0.3333, 0.4718], ["Ga", 0.1667, 0.6667, 0.4302], ["Ga", 0.3333, 1.0, 0.4302], ["Ga", 0.1667, 0.1667, 0.4302], ["Ga", 0.3333, 0.5, 0.4302], ["Ga", 0.5, 0.8333, 0.4302], ["Ga", 0.5, 0.3333, 0.4302], ["Ga", 0.6667, 0.6667, 0.4302], ["Ga", 0.8333, 1.0, 0.4302], ["Ga", 0.6667, 0.1667, 0.4302], ["Ga", 0.8333, 0.5, 0.4302], ["Ga", 0.0, 0.8333, 0.4302], ["Ga", 1.0, 0.3333, 0.4302], ["N", 0.0, 0.5, 0.4166], ["N", 0.1667, 0.8333, 0.4166], ["N", 0.0, 0.0, 0.4166], ["N", 0.1667, 0.3333, 0.4166], ["N", 0.3333, 0.6667, 0.4166], ["N", 0.3333, 0.1667, 0.4166], ["N", 0.5, 0.5, 0.4166], ["N", 0.6667, 0.8333, 0.4166], ["N", 0.5, 0.0, 0.4166], ["N", 0.6667, 0.3333, 0.4166], ["N", 0.8333, 0.6667, 0.4166], ["N", 0.8333, 0.1667, 0.4166], ["Ga", 0.0, 0.5, 0.3751], ["Ga", 0.1667, 0.8333, 0.3751], ["Ga", 0.0, 0.0, 0.3751], ["Ga", 0.1667, 0.3333, 0.3751], ["Ga", 0.3333, 0.6667, 0.3751], ["Ga", 0.3333, 0.1667, 0.3751], ["Ga", 0.5, 0.5, 0.3751], ["Ga", 0.6667, 0.8333, 0.3751], ["Ga", 0.5, 0.0, 0.3751], ["Ga", 0.6667, 0.3333, 0.3751], ["Ga", 0.8333, 0.6667, 0.3751], ["Ga", 0.8333, 0.1667, 0.3751], ["N", 0.1667, 0.6667, 0.3615], ["N", 0.3333, 1.0, 0.3615], ["N", 0.1667, 0.1667, 0.3615], ["N", 0.3333, 0.5, 0.3615], ["N", 0.5, 0.8333, 0.3615], ["N", 0.5, 0.3333, 0.3615], ["N", 0.6667, 0.6667, 0.3615], ["N", 0.8333, 1.0, 0.3615], ["N", 0.6667, 0.1667, 0.3615], ["N", 0.8333, 0.5, 0.3615], ["N", 0.0, 0.8333, 0.3615], ["N", 1.0, 0.3333, 0.3615], ["H", 0.3333, 1.0, 0.3398], ["H", 0.1667, 0.1667, 0.3398], ["H", 0.3333, 0.5, 0.3398], ["H", 0.5, 0.8333, 0.3398], ["H", 0.6667, 0.6667, 0.3398], ["H", 0.6667, 0.1667, 0.3398], ["H", 0.8333, 0.5, 0.3398], ["H", 0.0, 0.8333, 0.3398], ["H", 1.0, 0.3333, 0.3398], ["Ga", 0.9926, 0.4849, 0.9994], ["Ga", 0.1645, 0.8319, 0.008], ["Ga", 0.9966, 0.9947, 0.9976], ["Ga", 0.1791, 0.3408, 0.997], ["Ga", 0.3344, 0.6743, 0.9987], ["Ga", 0.3319, 0.165, 0.0086], ["Ga", 0.5086, 0.5019, 0.0016], ["Ga", 0.6565, 0.8222, 0.0002], ["Ga", 0.5082, 0.0034, 0.9984], ["Ga", 0.6679, 0.3353, 0.9978], ["Ga", 0.8444, 0.6655, 0.9992], ["Ga", 0.8381, 0.1649, 0.9993], ["N", 0.1615, 0.6619, 0.0129], ["N", 0.3359, 0.9983, 0.0135], ["N", 0.1644, 0.1659, 0.0124], ["N", 0.3401, 0.5081, 0.0128], ["N", 0.4973, 0.8356, 0.0142], ["N", 0.5006, 0.3296, 0.0146], ["N", 0.6769, 0.667, 0.014], ["N", 0.829, 0.9929, 0.0126], ["N", 0.6717, 0.1705, 0.0128], ["N", 0.8327, 0.4942, 0.0139], ["N", 0.002, 0.8365, 0.0151], ["N", 0.0078, 0.3279, 0.0136], ["Ga", 0.1659, 0.6633, 0.0556], ["Ga", 0.3357, 0.9995, 0.0568], ["Ga", 0.1631, 0.1668, 0.0553], ["Ga", 0.3337, 0.5009, 0.0545], ["Ga", 0.4999, 0.8335, 0.0551], ["Ga", 0.5031, 0.3353, 0.0563], ["Ga", 0.6689, 0.6677, 0.0551], ["Ga", 0.8321, 0.9991, 0.0543], ["Ga", 0.6683, 0.1681, 0.0543], ["Ga", 0.8331, 0.499, 0.0549], ["Ga", 0.9976, 0.8336, 0.0562], ["Ga", 0.0007, 0.332, 0.0547], ["N", 0.0, 0.5, 0.0687], ["N", 0.1667, 0.8333, 0.0687], ["N", 0.0, 0.0, 0.0687], ["N", 0.1667, 0.3333, 0.0687], ["N", 0.3333, 0.6667, 0.0687], ["N", 0.3333, 0.1667, 0.0687], ["N", 0.5, 0.5, 0.0687], ["N", 0.6667, 0.8333, 0.0687], ["N", 0.5, 0.0, 0.0687], ["N", 0.6667, 0.3333, 0.0687], ["N", 0.8333, 0.6667, 0.0687], ["N", 0.8333, 0.1667, 0.0687], ["Ga", 0.0, 0.5, 0.1103], ["Ga", 0.1667, 0.8333, 0.1103], ["Ga", 0.0, 0.0, 0.1103], ["Ga", 0.1667, 0.3333, 0.1103], ["Ga", 0.3333, 0.6667, 0.1103], ["Ga", 0.3333, 0.1667, 0.1103], ["Ga", 0.5, 0.5, 0.1103], ["Ga", 0.6667, 0.8333, 0.1103], ["Ga", 0.5, 0.0, 0.1103], ["Ga", 0.6667, 0.3333, 0.1103], ["Ga", 0.8333, 0.6667, 0.1103], ["Ga", 0.8333, 0.1667, 0.1103], ["N", 0.1667, 0.6667, 0.1239], ["N", 0.3333, 1.0, 0.1239], ["N", 0.1667, 0.1667, 0.1239], ["N", 0.3333, 0.5, 0.1239], ["N", 0.5, 0.8333, 0.1239], ["N", 0.5, 0.3333, 0.1239], ["N", 0.6667, 0.6667, 0.1239], ["N", 0.8333, 1.0, 0.1239], ["N", 0.6667, 0.1667, 0.1239], ["N", 0.8333, 0.5, 0.1239], ["N", 0.0, 0.8333, 0.1239], ["N", 1.0, 0.3333, 0.1239], ["Ga", 0.1667, 0.6667, 0.1654], ["Ga", 0.3333, 1.0, 0.1654], ["Ga", 0.1667, 0.1667, 0.1654], ["Ga", 0.3333, 0.5, 0.1654], ["Ga", 0.5, 0.8333, 0.1654], ["Ga", 0.5, 0.3333, 0.1654], ["Ga", 0.6667, 0.6667, 0.1654], ["Ga", 0.8333, 1.0, 0.1654], ["Ga", 0.6667, 0.1667, 0.1654], ["Ga", 0.8333, 0.5, 0.1654], ["Ga", 0.0, 0.8333, 0.1654], ["Ga", 1.0, 0.3333, 0.1654], ["N", 0.0, 0.5, 0.179], ["N", 0.1667, 0.8333, 0.179], ["N", 0.0, 0.0, 0.179], ["N", 0.1667, 0.3333, 0.179], ["N", 0.3333, 0.6667, 0.179], ["N", 0.3333, 0.1667, 0.179], ["N", 0.5, 0.5, 0.179], ["N", 0.6667, 0.8333, 0.179], ["N", 0.5, 0.0, 0.179], ["N", 0.6667, 0.3333, 0.179], ["N", 0.8333, 0.6667, 0.179], ["N", 0.8333, 0.1667, 0.179], ["Ga", 0.0, 0.5, 0.2205], ["Ga", 0.1667, 0.8333, 0.2205], ["Ga", 0.0, 0.0, 0.2205], ["Ga", 0.1667, 0.3333, 0.2205], ["Ga", 0.3333, 0.6667, 0.2205], ["Ga", 0.3333, 0.1667, 0.2205], ["Ga", 0.5, 0.5, 0.2205], ["Ga", 0.6667, 0.8333, 0.2205], ["Ga", 0.5, 0.0, 0.2205], ["Ga", 0.6667, 0.3333, 0.2205], ["Ga", 0.8333, 0.6667, 0.2205], ["Ga", 0.8333, 0.1667, 0.2205], ["N", 0.1667, 0.6667, 0.2341], ["N", 0.3333, 1.0, 0.2341], ["N", 0.1667, 0.1667, 0.2341], ["N", 0.3333, 0.5, 0.2341], ["N", 0.5, 0.8333, 0.2341], ["N", 0.5, 0.3333, 0.2341], ["N", 0.6667, 0.6667, 0.2341], ["N", 0.8333, 1.0, 0.2341], ["N", 0.6667, 0.1667, 0.2341], ["N", 0.8333, 0.5, 0.2341], ["N", 0.0, 0.8333, 0.2341], ["N", 1.0, 0.3333, 0.2341], ["H", 0.3333, 1.0, 0.2558], ["H", 0.1667, 0.1667, 0.2558], ["H", 0.3333, 0.5, 0.2558], ["H", 0.5, 0.8333, 0.2558], ["H", 0.6667, 0.6667, 0.2558], ["H", 0.6667, 0.1667, 0.2558], ["H", 0.8333, 0.5, 0.2558], ["H", 0.0, 0.8333, 0.2558], ["H", 1.0, 0.3333, 0.2558], ["O", 0.9992, 0.4525, 0.9616], ["O", 0.6836, 0.1546, 0.8495], ["Y", 0.0301, 0.2356, 0.8075], ["Ca", 0.3534, 0.8193, 0.6561], ["O", 0.8633, 0.2973, 0.9024], ["O", 0.9015, 0.3421, 0.8078], ["Y", 0.5131, 0.0045, 0.7293], ["Y", 0.1008, 0.8541, 0.7692], ["Y", 0.4216, 0.5771, 0.9405], ["Y", 0.54, 0.3766, 0.7297], ["Y", 0.7836, 0.9418, 0.9385], ["O", 0.0498, 0.7554, 0.6996], ["Y", 0.8171, 0.34, 0.725], ["O", 0.1906, 0.456, 0.7901], ["O", 0.4132, 0.7173, 0.8243], ["O", 0.6022, 0.783, 0.9624], ["O", 0.6539, 0.3441, 0.9587], ["O", 0.3789, 0.4872, 0.8608], ["O", 0.736, 0.5008, 0.8787], ["O", 0.0319, 0.2251, 0.8546], ["O", 0.6848, 0.3572, 0.7606], ["Y", 0.61, 0.6449, 0.874], ["O", 0.8917, 0.8516, 0.7677], ["O", 0.3382, 0.6194, 0.7433], ["Ca", 0.6517, 0.1624, 0.6623], ["Y", 0.5445, 0.71, 0.7217], ["Y", 0.3875, 0.783, 0.7808], ["O", 0.1073, 0.9307, 0.8713], ["O", 0.5646, 0.1993, 0.7063], ["O", 0.9963, 0.5488, 0.6349], ["O", 0.7876, 0.7735, 0.9121], ["O", 0.5179, 0.9936, 0.6341], ["O", 0.2262, 0.3611, 0.9584], ["Y", 0.1891, 0.6658, 0.7179], ["Y", 0.436, 0.2908, 0.9347], ["Y", 0.037, 0.527, 0.7857], ["O", 0.5833, 0.8649, 0.754], ["O", 0.1981, 0.8578, 0.6335], ["O", 0.3826, 0.1749, 0.8517], ["Y", 0.6482, 0.4824, 0.6606], ["Y", 0.0353, 0.9214, 0.9147], ["Ca", 0.865, 0.0262, 0.6696], ["O", 0.7566, 0.498, 0.7019], ["O", 0.5206, 0.4794, 0.9111], ["O", 0.1823, 0.7429, 0.7949], ["O", 0.4671, 0.7026, 0.9023], ["O", 0.3796, 0.6669, 0.632], ["O", 0.6612, 0.3281, 0.6354], ["Y", 0.2071, 0.3826, 0.749], ["Y", 0.2371, 0.2562, 0.8647], ["O", 0.8422, 0.168, 0.6359], ["O", 0.0433, 0.4642, 0.7397], ["Y", 0.8333, 0.1057, 0.8754], ["O", 0.7834, 0.8609, 0.7087], ["O", 0.641, 0.5919, 0.7487], ["O", 0.9673, 0.6571, 0.9094], ["O", 0.1579, 0.3411, 0.6367], ["Y", 0.9439, 0.5002, 0.88], ["Y", 0.103, 0.6592, 0.9413], ["O", 0.9096, 0.667, 0.9636], ["Y", 0.8476, 0.7027, 0.7253], ["O", 0.102, 0.6062, 0.8493], ["O", 0.8449, 0.1571, 0.9602], ["O", 0.8144, 0.0335, 0.8018], ["Y", 0.821, 0.8449, 0.8166], ["Y", 0.3243, 0.0264, 0.887], ["Y", 0.3635, 0.1868, 0.8019], ["O", 0.9359, 0.6291, 0.7598], ["O", 0.7165, 0.8787, 0.8561], ["O", 0.3793, 0.868, 0.873], ["Y", 0.7542, 0.576, 0.9282], ["Y", 0.5481, 0.9285, 0.8406], ["Y", 0.001, 0.3806, 0.6572], ["O", 0.4867, 0.5005, 0.694], ["O", 0.482, 0.4629, 0.6328], ["O", 0.2514, 0.1607, 0.9091], ["Y", 0.343, 0.4994, 0.6595], ["O", 0.3671, 0.3095, 0.7601], ["O", 0.9824, 0.9683, 0.9599], ["O", 0.9804, 0.958, 0.6398], ["O", 0.2498, 0.276, 0.8185], ["O", 0.6009, 0.3355, 0.8136], ["O", 0.3174, 0.6941, 0.9596], ["O", 0.0329, 0.1856, 0.7604], ["O", 0.1448, 0.5255, 0.9076], ["Y", 0.6057, 0.2961, 0.8596], ["O", 0.9594, 0.091, 0.9103], ["O", 0.2967, 0.8747, 0.7453], ["O", 0.6405, 0.6358, 0.8203], ["O", 0.4921, 0.0009, 0.8005], ["Y", 0.8254, 0.0039, 0.7539], ["O", 0.8607, 0.2342, 0.6897], ["Y", 0.6913, 0.1967, 0.934], ["Y", 0.4415, 0.8697, 0.9252], ["Y", 0.7321, 0.5445, 0.789], ["O", 0.1748, 0.9864, 0.8048], ["O", 0.9199, 0.7082, 0.8167], ["Y", 0.2922, 0.6283, 0.8685], ["Y", 0.036, 0.3098, 0.9318], ["O", 0.6592, 0.0049, 0.9118], ["O", 0.7296, 0.1445, 0.7494], ["O", 0.5288, 0.4909, 0.9641], ["O", 0.457, 0.836, 0.6984], ["O", 0.799, 0.6548, 0.6355], ["O", 0.5155, 0.0249, 0.9603], ["Ca", 0.4022, 0.5108, 0.8123], ["Y", 0.6935, 0.2004, 0.7938], ["O", 0.187, 0.5355, 0.6827], ["Y", 0.0074, 0.769, 0.6548], ["Y", 0.1209, 0.8067, 0.8355], ["O", 0.2381, 0.8841, 0.9263], ["O", 0.5272, 0.1962, 0.9061]]}, "structure_after_r2scan": {"lattice_angstrom": [[9.567, 5.524, 0.0], [-9.567, 5.524, 0.0], [0.0, 0.0, 47.108]], "sites_fractional": [["Ga", 0.9987, 0.5116, 0.5964], ["Ga", 0.1713, 0.8356, 0.5954], ["Ga", 0.9957, 0.9919, 0.6009], ["Ga", 0.1625, 0.3348, 0.5978], ["Ga", 0.3376, 0.6653, 0.5947], ["Ga", 0.3326, 0.167, 0.5893], ["Ga", 0.4933, 0.4949, 0.5953], ["Ga", 0.6634, 0.8333, 0.589], ["Ga", 0.5046, 0.0035, 0.5964], ["Ga", 0.6673, 0.3325, 0.5967], ["Ga", 0.8251, 0.662, 0.5967], ["Ga", 0.833, 0.169, 0.5975], ["N", 0.1717, 0.6697, 0.5818], ["N", 0.3366, 0.0024, 0.5813], ["N", 0.1607, 0.1632, 0.5844], ["N", 0.3288, 0.4944, 0.5812], ["N", 0.4997, 0.8361, 0.5803], ["N", 0.5007, 0.3322, 0.5812], ["N", 0.6608, 0.6641, 0.5818], ["N", 0.8354, 0.0002, 0.5833], ["N", 0.6691, 0.1686, 0.5819], ["N", 0.8285, 0.5006, 0.5816], ["N", 0.9973, 0.8298, 0.5834], ["N", 0.9988, 0.3387, 0.5832], ["Ga", 0.1669, 0.6665, 0.5408], ["Ga", 0.334, 0.9989, 0.5399], ["Ga", 0.1637, 0.1664, 0.5411], ["Ga", 0.3321, 0.4989, 0.5406], ["Ga", 0.4986, 0.8339, 0.5395], ["Ga", 0.5021, 0.3343, 0.5399], ["Ga", 0.6664, 0.6651, 0.54], ["Ga", 0.8357, 0.0023, 0.5409], ["Ga", 0.6674, 0.1674, 0.5411], ["Ga", 0.8329, 0.4999, 0.5408], ["Ga", 0.9993, 0.8329, 0.5418], ["Ga", 0.9998, 0.3349, 0.5417], ["N", 0.0, 0.5, 0.5269], ["N", 0.1667, 0.8333, 0.5269], ["N", 0.0, 0.0, 0.5269], ["N", 0.1667, 0.3333, 0.5269], ["N", 0.3333, 0.6667, 0.5269], ["N", 0.3333, 0.1667, 0.5269], ["N", 0.5, 0.5, 0.5269], ["N", 0.6667, 0.8333, 0.5269], ["N", 0.5, 0.0, 0.5269], ["N", 0.6667, 0.3333, 0.5269], ["N", 0.8333, 0.6667, 0.5269], ["N", 0.8333, 0.1667, 0.5269], ["Ga", 0.0, 0.5, 0.4853], ["Ga", 0.1667, 0.8333, 0.4853], ["Ga", 0.0, 0.0, 0.4853], ["Ga", 0.1667, 0.3333, 0.4853], ["Ga", 0.3333, 0.6667, 0.4853], ["Ga", 0.3333, 0.1667, 0.4853], ["Ga", 0.5, 0.5, 0.4853], ["Ga", 0.6667, 0.8333, 0.4853], ["Ga", 0.5, 0.0, 0.4853], ["Ga", 0.6667, 0.3333, 0.4853], ["Ga", 0.8333, 0.6667, 0.4853], ["Ga", 0.8333, 0.1667, 0.4853], ["N", 0.1667, 0.6667, 0.4718], ["N", 0.3333, 1.0, 0.4718], ["N", 0.1667, 0.1667, 0.4718], ["N", 0.3333, 0.5, 0.4718], ["N", 0.5, 0.8333, 0.4718], ["N", 0.5, 0.3333, 0.4718], ["N", 0.6667, 0.6667, 0.4718], ["N", 0.8333, 1.0, 0.4718], ["N", 0.6667, 0.1667, 0.4718], ["N", 0.8333, 0.5, 0.4718], ["N", 0.0, 0.8333, 0.4718], ["N", 1.0, 0.3333, 0.4718], ["Ga", 0.1667, 0.6667, 0.4302], ["Ga", 0.3333, 1.0, 0.4302], ["Ga", 0.1667, 0.1667, 0.4302], ["Ga", 0.3333, 0.5, 0.4302], ["Ga", 0.5, 0.8333, 0.4302], ["Ga", 0.5, 0.3333, 0.4302], ["Ga", 0.6667, 0.6667, 0.4302], ["Ga", 0.8333, 1.0, 0.4302], ["Ga", 0.6667, 0.1667, 0.4302], ["Ga", 0.8333, 0.5, 0.4302], ["Ga", 0.0, 0.8333, 0.4302], ["Ga", 1.0, 0.3333, 0.4302], ["N", 0.0, 0.5, 0.4166], ["N", 0.1667, 0.8333, 0.4166], ["N", 0.0, 0.0, 0.4166], ["N", 0.1667, 0.3333, 0.4166], ["N", 0.3333, 0.6667, 0.4166], ["N", 0.3333, 0.1667, 0.4166], ["N", 0.5, 0.5, 0.4166], ["N", 0.6667, 0.8333, 0.4166], ["N", 0.5, 0.0, 0.4166], ["N", 0.6667, 0.3333, 0.4166], ["N", 0.8333, 0.6667, 0.4166], ["N", 0.8333, 0.1667, 0.4166], ["Ga", 0.0, 0.5, 0.3751], ["Ga", 0.1667, 0.8333, 0.3751], ["Ga", 0.0, 0.0, 0.3751], ["Ga", 0.1667, 0.3333, 0.3751], ["Ga", 0.3333, 0.6667, 0.3751], ["Ga", 0.3333, 0.1667, 0.3751], ["Ga", 0.5, 0.5, 0.3751], ["Ga", 0.6667, 0.8333, 0.3751], ["Ga", 0.5, 0.0, 0.3751], ["Ga", 0.6667, 0.3333, 0.3751], ["Ga", 0.8333, 0.6667, 0.3751], ["Ga", 0.8333, 0.1667, 0.3751], ["N", 0.1667, 0.6667, 0.3615], ["N", 0.3333, 1.0, 0.3615], ["N", 0.1667, 0.1667, 0.3615], ["N", 0.3333, 0.5, 0.3615], ["N", 0.5, 0.8333, 0.3615], ["N", 0.5, 0.3333, 0.3615], ["N", 0.6667, 0.6667, 0.3615], ["N", 0.8333, 1.0, 0.3615], ["N", 0.6667, 0.1667, 0.3615], ["N", 0.8333, 0.5, 0.3615], ["N", 0.0, 0.8333, 0.3615], ["N", 1.0, 0.3333, 0.3615], ["H", 0.3333, 1.0, 0.3398], ["H", 0.1667, 0.1667, 0.3398], ["H", 0.3333, 0.5, 0.3398], ["H", 0.5, 0.8333, 0.3398], ["H", 0.6667, 0.6667, 0.3398], ["H", 0.6667, 0.1667, 0.3398], ["H", 0.8333, 0.5, 0.3398], ["H", 0.0, 0.8333, 0.3398], ["H", 1.0, 0.3333, 0.3398], ["Ga", 0.9926, 0.4875, 0.999], ["Ga", 0.1636, 0.8334, 0.007], ["Ga", 0.9956, 0.9965, 0.9975], ["Ga", 0.1787, 0.3434, 0.9968], ["Ga", 0.334, 0.6772, 0.9984], ["Ga", 0.3317, 0.1665, 0.0082], ["Ga", 0.5076, 0.504, 0.0012], ["Ga", 0.6567, 0.8241, 0.9998], ["Ga", 0.5085, 0.0055, 0.9982], ["Ga", 0.6677, 0.3376, 0.9977], ["Ga", 0.8438, 0.6676, 0.9989], ["Ga", 0.8378, 0.1672, 0.999], ["N", 0.1613, 0.6639, 0.013], ["N", 0.3357, 0.9997, 0.0135], ["N", 0.1644, 0.1679, 0.0123], ["N", 0.3398, 0.5104, 0.0128], ["N", 0.4978, 0.8376, 0.0141], ["N", 0.5002, 0.3318, 0.0145], ["N", 0.6762, 0.6684, 0.0139], ["N", 0.8285, 0.9952, 0.0126], ["N", 0.6718, 0.1728, 0.0128], ["N", 0.833, 0.4966, 0.0139], ["N", 0.0016, 0.8383, 0.015], ["N", 0.0074, 0.33, 0.0135], ["Ga", 0.1658, 0.6637, 0.0553], ["Ga", 0.3356, 0.9995, 0.0564], ["Ga", 0.1629, 0.1671, 0.055], ["Ga", 0.3337, 0.5014, 0.0543], ["Ga", 0.4999, 0.8338, 0.0549], ["Ga", 0.5031, 0.3356, 0.056], ["Ga", 0.6689, 0.6679, 0.0548], ["Ga", 0.8319, 0.9993, 0.054], ["Ga", 0.6684, 0.1684, 0.0541], ["Ga", 0.8332, 0.4994, 0.0546], ["Ga", 0.9977, 0.8338, 0.0559], ["Ga", 0.0007, 0.3323, 0.0544], ["N", 0.0, 0.5, 0.0687], ["N", 0.1667, 0.8333, 0.0687], ["N", 0.0, 0.0, 0.0687], ["N", 0.1667, 0.3333, 0.0687], ["N", 0.3333, 0.6667, 0.0687], ["N", 0.3333, 0.1667, 0.0687], ["N", 0.5, 0.5, 0.0687], ["N", 0.6667, 0.8333, 0.0687], ["N", 0.5, 0.0, 0.0687], ["N", 0.6667, 0.3333, 0.0687], ["N", 0.8333, 0.6667, 0.0687], ["N", 0.8333, 0.1667, 0.0687], ["Ga", 0.0, 0.5, 0.1103], ["Ga", 0.1667, 0.8333, 0.1103], ["Ga", 0.0, 0.0, 0.1103], ["Ga", 0.1667, 0.3333, 0.1103], ["Ga", 0.3333, 0.6667, 0.1103], ["Ga", 0.3333, 0.1667, 0.1103], ["Ga", 0.5, 0.5, 0.1103], ["Ga", 0.6667, 0.8333, 0.1103], ["Ga", 0.5, 0.0, 0.1103], ["Ga", 0.6667, 0.3333, 0.1103], ["Ga", 0.8333, 0.6667, 0.1103], ["Ga", 0.8333, 0.1667, 0.1103], ["N", 0.1667, 0.6667, 0.1239], ["N", 0.3333, 1.0, 0.1239], ["N", 0.1667, 0.1667, 0.1239], ["N", 0.3333, 0.5, 0.1239], ["N", 0.5, 0.8333, 0.1239], ["N", 0.5, 0.3333, 0.1239], ["N", 0.6667, 0.6667, 0.1239], ["N", 0.8333, 1.0, 0.1239], ["N", 0.6667, 0.1667, 0.1239], ["N", 0.8333, 0.5, 0.1239], ["N", 0.0, 0.8333, 0.1239], ["N", 1.0, 0.3333, 0.1239], ["Ga", 0.1667, 0.6667, 0.1654], ["Ga", 0.3333, 1.0, 0.1654], ["Ga", 0.1667, 0.1667, 0.1654], ["Ga", 0.3333, 0.5, 0.1654], ["Ga", 0.5, 0.8333, 0.1654], ["Ga", 0.5, 0.3333, 0.1654], ["Ga", 0.6667, 0.6667, 0.1654], ["Ga", 0.8333, 1.0, 0.1654], ["Ga", 0.6667, 0.1667, 0.1654], ["Ga", 0.8333, 0.5, 0.1654], ["Ga", 0.0, 0.8333, 0.1654], ["Ga", 1.0, 0.3333, 0.1654], ["N", 0.0, 0.5, 0.179], ["N", 0.1667, 0.8333, 0.179], ["N", 0.0, 0.0, 0.179], ["N", 0.1667, 0.3333, 0.179], ["N", 0.3333, 0.6667, 0.179], ["N", 0.3333, 0.1667, 0.179], ["N", 0.5, 0.5, 0.179], ["N", 0.6667, 0.8333, 0.179], ["N", 0.5, 0.0, 0.179], ["N", 0.6667, 0.3333, 0.179], ["N", 0.8333, 0.6667, 0.179], ["N", 0.8333, 0.1667, 0.179], ["Ga", 0.0, 0.5, 0.2205], ["Ga", 0.1667, 0.8333, 0.2205], ["Ga", 0.0, 0.0, 0.2205], ["Ga", 0.1667, 0.3333, 0.2205], ["Ga", 0.3333, 0.6667, 0.2205], ["Ga", 0.3333, 0.1667, 0.2205], ["Ga", 0.5, 0.5, 0.2205], ["Ga", 0.6667, 0.8333, 0.2205], ["Ga", 0.5, 0.0, 0.2205], ["Ga", 0.6667, 0.3333, 0.2205], ["Ga", 0.8333, 0.6667, 0.2205], ["Ga", 0.8333, 0.1667, 0.2205], ["N", 0.1667, 0.6667, 0.2341], ["N", 0.3333, 1.0, 0.2341], ["N", 0.1667, 0.1667, 0.2341], ["N", 0.3333, 0.5, 0.2341], ["N", 0.5, 0.8333, 0.2341], ["N", 0.5, 0.3333, 0.2341], ["N", 0.6667, 0.6667, 0.2341], ["N", 0.8333, 1.0, 0.2341], ["N", 0.6667, 0.1667, 0.2341], ["N", 0.8333, 0.5, 0.2341], ["N", 0.0, 0.8333, 0.2341], ["N", 1.0, 0.3333, 0.2341], ["H", 0.3333, 1.0, 0.2558], ["H", 0.1667, 0.1667, 0.2558], ["H", 0.3333, 0.5, 0.2558], ["H", 0.5, 0.8333, 0.2558], ["H", 0.6667, 0.6667, 0.2558], ["H", 0.6667, 0.1667, 0.2558], ["H", 0.8333, 0.5, 0.2558], ["H", 0.0, 0.8333, 0.2558], ["H", 1.0, 0.3333, 0.2558], ["O", 0.0002, 0.4585, 0.9614], ["O", 0.6851, 0.1669, 0.8493], ["Y", 0.0271, 0.2497, 0.8071], ["Ca", 0.3497, 0.8203, 0.656], ["O", 0.8638, 0.3046, 0.9028], ["O", 0.8998, 0.357, 0.8067], ["Y", 0.5091, 0.018, 0.7288], ["Y", 0.0964, 0.8663, 0.769], ["Y", 0.4213, 0.5847, 0.9401], ["Y", 0.5354, 0.3873, 0.7296], ["Y", 0.7829, 0.9487, 0.9379], ["O", 0.048, 0.7683, 0.6997], ["Y", 0.8135, 0.3539, 0.7247], ["O", 0.186, 0.4667, 0.7896], ["O", 0.4084, 0.7317, 0.8247], ["O", 0.6049, 0.7867, 0.9622], ["O", 0.6519, 0.3483, 0.959], ["O", 0.3747, 0.4999, 0.8607], ["O", 0.737, 0.5078, 0.8787], ["O", 0.0295, 0.2389, 0.8544], ["O", 0.6783, 0.367, 0.7601], ["Y", 0.6066, 0.656, 0.8738], ["O", 0.8919, 0.8706, 0.7657], ["O", 0.3355, 0.6333, 0.7436], ["Ca", 0.6501, 0.1656, 0.6624], ["Y", 0.5415, 0.7217, 0.7224], ["Y", 0.3832, 0.7998, 0.7811], ["O", 0.1051, 0.9398, 0.8713], ["O", 0.5631, 0.2129, 0.7049], ["O", 0.9936, 0.55, 0.6341], ["O", 0.7855, 0.7805, 0.9115], ["O", 0.5149, 0.9968, 0.634], ["O", 0.2248, 0.3661, 0.9584], ["Y", 0.1928, 0.6823, 0.7173], ["Y", 0.4353, 0.2995, 0.934], ["Y", 0.0335, 0.5376, 0.7836], ["O", 0.5797, 0.8802, 0.7535], ["O", 0.1928, 0.8578, 0.6335], ["O", 0.3802, 0.187, 0.8518], ["Y", 0.6438, 0.4832, 0.661], ["Y", 0.0327, 0.927, 0.9145], ["Ca", 0.8651, 0.0323, 0.6698], ["O", 0.7553, 0.511, 0.7015], ["O", 0.5196, 0.4884, 0.9102], ["O", 0.1743, 0.7515, 0.7945], ["O", 0.4667, 0.7122, 0.9023], ["O", 0.3876, 0.6747, 0.6315], ["O", 0.6606, 0.3317, 0.6353], ["Y", 0.2066, 0.3967, 0.7487], ["Y", 0.2346, 0.2691, 0.8646], ["O", 0.8419, 0.173, 0.6359], ["O", 0.0427, 0.4786, 0.7379], ["Y", 0.8322, 0.1146, 0.8751], ["O", 0.7768, 0.872, 0.7077], ["O", 0.6378, 0.6043, 0.7481], ["O", 0.9666, 0.6647, 0.9092], ["O", 0.1568, 0.347, 0.6368], ["Y", 0.9426, 0.5066, 0.8799], ["Y", 0.1024, 0.6647, 0.9407], ["O", 0.9091, 0.6718, 0.9634], ["Y", 0.8444, 0.7165, 0.7254], ["O", 0.1005, 0.6242, 0.8504], ["O", 0.8445, 0.1626, 0.96], ["O", 0.8096, 0.0498, 0.8005], ["Y", 0.8075, 0.855, 0.8146], ["Y", 0.3208, 0.0366, 0.8869], ["Y", 0.3614, 0.1994, 0.8023], ["O", 0.9295, 0.6404, 0.7594], ["O", 0.7125, 0.8893, 0.8551], ["O", 0.3823, 0.8817, 0.8743], ["Y", 0.7536, 0.5835, 0.9273], ["Y", 0.5446, 0.9422, 0.8409], ["Y", 0.0005, 0.3877, 0.6578], ["O", 0.4822, 0.5072, 0.694], ["O", 0.477, 0.4619, 0.633], ["O", 0.2502, 0.1727, 0.9088], ["Y", 0.3423, 0.5056, 0.6598], ["O", 0.3638, 0.3217, 0.76], ["O", 0.9794, 0.9719, 0.9598], ["O", 0.9767, 0.9608, 0.6394], ["O", 0.2458, 0.2878, 0.8185], ["O", 0.5994, 0.3454, 0.8137], ["O", 0.3179, 0.7006, 0.9597], ["O", 0.029, 0.2032, 0.7595], ["O", 0.1445, 0.5335, 0.9076], ["Y", 0.604, 0.305, 0.8594], ["O", 0.9584, 0.0971, 0.9099], ["O", 0.294, 0.8888, 0.7453], ["O", 0.6313, 0.6447, 0.8189], ["O", 0.4882, 0.014, 0.8009], ["Y", 0.823, 0.0218, 0.7528], ["O", 0.8582, 0.2434, 0.6898], ["Y", 0.691, 0.2043, 0.9337], ["Y", 0.4408, 0.879, 0.9246], ["Y", 0.7252, 0.5524, 0.789], ["O", 0.1752, 0.9985, 0.8044], ["O", 0.9124, 0.7276, 0.8152], ["Y", 0.2905, 0.6431, 0.8684], ["Y", 0.0361, 0.3156, 0.9313], ["O", 0.659, 0.0131, 0.9115], ["O", 0.7241, 0.158, 0.7487], ["O", 0.5258, 0.4953, 0.9636], ["O", 0.4476, 0.8448, 0.6986], ["O", 0.7956, 0.6558, 0.6354], ["O", 0.5169, 0.0302, 0.9604], ["Ca", 0.3941, 0.5237, 0.8125], ["Y", 0.6912, 0.2113, 0.7936], ["O", 0.1899, 0.5533, 0.681], ["Y", 0.003, 0.7747, 0.6553], ["Y", 0.1097, 0.817, 0.8349], ["O", 0.2357, 0.8921, 0.9264], ["O", 0.5256, 0.2032, 0.906]]}, "definitions": "The barrier for holes is the channel's valence edge less the insulator's, and that for electrons is the insulator's conduction edge less the channel's. By our own rule, the glass's valence edge passes over one filled level for every 20 anions, which in oxides usually puts it 0.2 to 0.7 eV under the highest, and with nitrogen can put it further. Its conduction edge passes over up to as many empty levels that are spread over fewer than ten atoms.", "run_times": ["r²SCAN and HSE06 on the channel's crystal (4 atoms): 11 s on 16 vCPUs (Intel Xeon).", "melt, quench and vibrations of the glass with PET-MAD, 6 runs (98 atoms): 1,443 to 2,080 s each on 4 vCPUs (AMD EPYC).", "r²SCAN relaxation of the glass in the DFT code, 6 runs (98 atoms): 178 to 761 s each on 16 vCPUs (Intel Xeon).", "levels of the glass in the DFT code, once with HSE06 and twice with dielectric-dependent PBE0, 6 runs (98 atoms): 370 to 592 s each on 16 vCPUs (Intel Xeon).", "melt and quench of the insulator on the channel with PET-MAD, 10 runs (280 atoms): 638 to 1,789 s each on 16 vCPUs (AMD EPYC, Intel Xeon).", "r²SCAN relaxation of the stack in the DFT code, 10 runs (370 atoms): 399 to 943 s each on 16 vCPUs (Intel Xeon)."]}